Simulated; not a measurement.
{"formula": "BiHfIrO6", "space_group": "P-31c", "property": "phonon spectrum", "method": {"name": "harmonic phonons by finite displacements in r²SCAN", "program": "Our DFT code for the forces and phonopy 4.13 for the interpolation, with our own scripts for the force constants and sums", "known_error": "In our tests of r²SCAN, 11 of 136 crystals with a measured structure had an imaginary mode, and in 7 crystals whose lowest mode was at 20i to 73i cm⁻¹, VASP's lay within 9 cm⁻¹ of it."}, "notes": ["The force constants are from frozen waves at 4 distinct wavevectors, on a superlattice that is at least 10 Å across. The softest waves were calculated again with more k-points.", "The electrons are smeared by 0.15 eV, which weakens any anomaly that comes from the Fermi surface.", "The zone's boundary is listed only where a wave doubles the cell.", "The k-points can move a metal's low modes far: in our tests a denser mesh raised one by half in one metal, and made a large imaginary one real in another.", "The spectrum is that of this magnetic state, and weak moments that the real metal lacks could hide an instability.", "The dispersion's lines are in the reciprocal axes of the conventional cell, and run from Γ up to the wave that doubles the primitive cell. A point with * is interpolated, which is least sure for the lowest branches, and can make a real mode imaginary.", "A negative frequency is an imaginary one.", "The vibrations are calculated without spin–orbit coupling, which can shift them with such heavy atoms.", "The remaining notes are on the crystal's structure and ground state.", "Without a U, r²SCAN can turn an insulating oxide or halide with moments into a metal.", "The magnetic orders were compared without spin–orbit coupling, which is strong on Ir, and can change which is lowest.", "r²SCAN can give a metal moments that are too large, or that the real one lacks, and can choose the wrong order."], "caution": "Some of these results are doubtful; see the notes after them.", "structure": {"cell": {"a": 5.308, "c": 9.919}, "sites": [["Bi", "2b", 0, 0, 0], ["Hf", "2c", "1/3", "2/3", 0.25], ["Ir", "2d", "2/3", "1/3", 0.25], ["O", "12i", 0.0154, 0.3686, 0.639]], "relaxed_in": "r²SCAN", "starting_structure": "a calculated one from the Alexandria database"}, "values": {"has_imaginary_modes": null, "most_imaginary_frequency_cm-1": null, "most_imaginary_at": null, "highest_frequency_cm-1": null, "optical_frequencies_at_gamma_cm-1": null, "frequencies_at_zone_boundary_cm-1": null, "dispersion_cm-1": null, "density_of_states": null, "mean_frequency_cm-1": null, "zero_point_energy_meV_per_atom": null, "vibrational_entropy_J_per_K_mol_atoms": null, "isochoric_heat_capacity_J_per_K_mol_atoms": null}, "ground_state": {"method": "r²SCAN", "program": "our DFT code", "energy_above_hull_meV_per_atom": 107, "magnetic_order": "ferromagnetic"}, "notes_on_the_results": {"notes": ["There are imaginary modes at 1 of the 4 wavevectors that were calculated. The lowest calculated mode is 23i cm⁻¹ at Γ. It has 37% of its kinetic energy on Bi, 35% on Hf and 26% on O, and moves the atoms mostly perpendicular to c. O moves furthest. So in r²SCAN the crystal would distort at 0 K, but that functional can invent such a mode in a magnetic metal. In our test it gave a stable ferromagnet (hcp Co) a mode of about 250i cm⁻¹ in two codes, where PBEsol has a real one at 266 cm⁻¹. Only one calculated wavevector has an imaginary mode, and a large one, as in that test. So it may well be invented, and no number here counts as a value.", "The sums over the modes don't count as values, since they need every mode to be real. With every imaginary mode taken as a real one of the same size, the sums over the zone give a mean frequency of 309 cm⁻¹, a zero-point energy of 57.4 meV per atom, and at 298 K an entropy of 24.3 and a heat capacity of 20.0 J/(K·mol of atoms). The lowest gap in the spectrum runs from 166 to 182 cm⁻¹.", "It's calculated as a metal, without LO–TO splitting, so if the real crystal has a gap, the top of each band of modes may be too low.", "The forces are those of its calculated ferromagnetic order at 0 K.", "The remaining notes are on the crystal's structure and ground state.", "The Ir ions lie on a symmetry axis and, by a rough count from the net moment, may have their d level partly filled. Uniform strains that split it led to no clearly lower state, but no run started from a Jahn–Teller distortion that alternates from ion to ion. So r²SCAN could have missed a gap that needs such a distortion, or an order of the orbitals or charges.", "Spin–orbit coupling takes the ground state's density of states at the Fermi level from 0.27 to 0.21 per eV per atom."]}, "run_times": {"this_property": ["Our DFT code, r²SCAN single point, 77 runs (spin-polarised): from 16 s (18 atoms, 192 k-points) to 4.5 min (36 atoms, 216 k-points) on 16 vCPUs, summing to 2.6 h.", "phonopy, phonon spectrum and thermal properties from given force constants (18 atoms): 2 s on 4 vCPUs (Intel Xeon).", "phonopy, phonon density of states from given force constants (18 atoms): 2 s on 4 vCPUs (Intel Xeon).", "phonopy, phonon dispersion from given force constants (18 atoms): 1 s on 4 vCPUs (Intel Xeon).", "Together these used 42 vCPU-hours."]}}